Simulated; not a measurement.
{"formula": "Sr2IrAgN", "space_group": "P4/mmm", "property": "orbital make-up of the electronic states", "method": {"name": "r²SCAN, with Löwdin's projections of the states", "program": "our DFT code", "known_error": "In our tests on 61 crystals, our DFT code and VASP agreed within 0.05 eV on a centre and 1 point on a share nine times in ten, but another choice of orbitals often changes a share by 10 to 60% of itself, and typically moves a centre by 0.1 eV, or by 0.3 for an early metal's d and 0.7 for a metal's p."}, "notes": ["Our DFT code projects the states on free atoms' orbitals, made orthogonal by Löwdin's method, and our own script averages over energy, so counts and shares are approximate.", "A shell's centre is the mean energy of the middle 80% of its filled states, over all its element's atoms, and its marks are the means around their 10% and 90% points. Its count includes its share of the bonds, so a formally empty shell has one too.", "What a shell has below the lowest energy that is counted, as in the 2s bands of N, O and F, is left out, so its count can be short.", "Energies are from the Fermi level, and states are counted down to −12 eV. A shell may have gaps between its marks, so its centre is a mean and needn't be a level. Weight in a distant band can pull a mark far out, and the centre too.", "Densities of states are of both spins, and are converged to about 5%, except beside narrow peaks and in dips. Those at the Fermi level are averaged over about 0.1 eV, so beside a steep edge they take in its tail.", "The rest of the states lies in shells that aren't named, such as most elements' outer s, or in no orbital, as between the atoms. Most metals' empty p shells aren't projected on, so their neighbours' counts and shares take in part of that weight.", "The empty d shell of Sr is projected on for the shares, and not for the counts.", "The d shell of Sr is wide enough to take in part of the neighbours' states, so its weight at the Fermi level can be too high.", "These states are calculated without spin–orbit coupling, which would split Ir 5d."], "structure": {"cell": {"a": 5.441, "c": 3.77}, "sites": [["Sr", "2e", 0, 0.5, 0.5], ["Ir", "1a", 0, 0, 0], ["Ag", "1c", 0.5, 0.5, 0], ["N", "1b", 0, 0, 0.5]], "relaxed_in": "r²SCAN", "starting_structure": "a calculated one from the Open Quantum Materials Database"}, "values": {"filled_shells": {"Ir 5d": {"electrons_per_atom": 7.8, "centre_eV": -2.9, "lower_mark_eV": -6.0, "upper_mark_eV": -1.4}, "Ag 4d": {"electrons_per_atom": 9.9, "centre_eV": -5.0, "lower_mark_eV": -5.2, "upper_mark_eV": -4.8}, "N 2p": {"electrons_per_atom": 4.3, "centre_eV": -5.06, "lower_mark_eV": -7.5, "upper_mark_eV": -2.1}}, "states_at_the_fermi_level_per_eV_per_atom": 0.37, "mean_states_per_eV_per_atom_in_ranges_from_the_fermi_level": {"−1.5 to 0 eV": 0.3, "−0.3 to 0 eV": 0.38, "0 to 0.3 eV": 0.39, "0 to 1.5 eV": 0.43}, "shares_at_the_fermi_level_percent": {"Sr 4d": 50, "Ir 5d": 18, "N 2p": 10, "Ag 4d": 1, "the rest": 20}, "states_at_the_fermi_level_per_eV_per_atom_of_its_element": {"Sr 4d": 0.47, "Ir 5d": 0.34, "Ag 4d": 0.019, "N 2p": 0.18}}, "ground_state": {"method": "r²SCAN", "program": "our DFT code", "energy_above_hull_meV_per_atom": 0, "magnetic_order": "none"}, "notes_on_the_results": {"notes": ["Within 1.5 eV of the Fermi level the density of states, per eV and atom and averaged over about 0.1 eV, is highest (0.69) at +1.15 eV. Within 1.5 eV of the Fermi level it is lowest (0.21) at −0.85 eV."]}, "run_times": {"this_property": ["Our DFT code, r²SCAN single point with density of states, 2 runs (5 atoms, 490 k-points, 2,448-point k-mesh for the density of states): 24 s each on 4 vCPUs (AMD EPYC).", "Of these, the runs added for the analysis of the shells (methods run: r²SCAN) used 96 vCPU-seconds.", "Of these, the runs added for the analysis of the Fermi level (methods run: r²SCAN) used 96 vCPU-seconds.", "A calculation may also rest on runs that weren't added for it."]}}